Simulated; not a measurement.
{"formula": "Sr2CuO3", "space_group": "Immm", "property": "surface energy and band edges", "of": {"face": "(1 1 0)", "termination": "half a plane of O, with Sr2CuO2 at 1.31 Å beneath it as cut"}, "method": {"name": "r²SCAN on a slab", "program": "dft"}, "notes": ["The cut leaves half of one plane on each side, and a face that ends in a whole plane can have very different values.", "The cut breaks 18.1 Sr–O (2.56 to 2.63 Å) and 3.0 Cu–O (1.96 Å) bonds per nm², for the two new faces together.", "The slab is bare and stoichiometric. A learned potential (PET-OMat) chose its cut and starting positions, from which r²SCAN relaxed it, with its middle held.", "The remaining notes are on the crystal's structure and ground state.", "r²SCAN can choose the wrong magnetic order, or give one to a crystal that really has none."], "caution": "Some of these results are doubtful; see the notes after them.", "structure": {"cell": {"a": 3.51, "b": 3.915, "c": 12.639}, "sites": [["Sr", "4i", 0, 0, 0.3528], ["Cu", "2a", 0, 0, 0], ["O", "2d", 0.5, 0, 0.5], ["O", "4i", 0, 0, 0.1544]], "relaxed_in": "r²SCAN", "starting_structure": "a measured one from the Crystallography Open Database", "slab": {"atoms": 72, "thickness_A": 15.7, "surface_cell": {"a": 6.84, "b": 10.11, "gamma": 106.1}}}, "values": {"surface_energy_J_per_m2": null, "ionisation_energy_eV": null, "electron_affinity_eV": null}, "ground_state": {"method": "r²SCAN", "program": "dft", "energy_above_hull_meV_per_atom": 0, "magnetic_order": "antiferromagnetic"}, "notes_on_the_results": {"notes": ["The slab, or the cell that it's set against, may not have kept the crystal's state of spins and orbitals, since the slab has under a quarter of that cell's gap. So its figures are unreliable, and none is given as a value.", "The remaining notes are on the crystal's structure and ground state.", "Without a U, the gap in r²SCAN of a compound with moments on an open d shell can be several times too narrow."], "on_the_method": {"known_error": "None applies, since it gives no value."}}, "run_times": {"this_property": ["The learned potential PET-OMat, first guess at the structure, which DFT may not use (12 atoms): 8 s on 4 vCPUs (Intel Xeon).", "The learned potential PET-OMat, screening and relaxations of candidate slabs, 3 runs (at most 96 atoms): from 46 s (1 face) to 2.3 min (12 faces) on 16 vCPUs, summing to 3.9 min.", "r²SCAN relaxation in a fixed cell, 8 runs (spin-polarised, cell with vacuum): from 40 s (24 atoms, 16 k-points, 3 steps) to 96 min (72 atoms, 12 k-points, 10 steps) on 16 vCPUs, summing to 3.5 h.", "r²SCAN single point, 10 runs (spin-polarised): from 19 s (24 atoms, 16 k-points, cell with vacuum) to 5.1 min (24 atoms, 624 k-points) on 16 vCPUs (AMD EPYC), summing to 17 min.", "r²SCAN single point, 4 runs (spin-polarised): from 15 s (12 atoms, 4×4×4 k-mesh) to 28 s (24 atoms, 9 k-points, cell with vacuum) on 4 vCPUs (AMD EPYC), summing to 81 s.", "r²SCAN single point (72 atoms, 48 k-points, spin-polarised, cell with vacuum): 19 min on 32 vCPUs (AMD EPYC).", "r²SCAN single point with band energies, 2 runs (spin-polarised, cell with vacuum): 64 s (36 atoms, 16 k-points, bands at 38 k-points) and 3.6 min (72 atoms, 9 k-points, bands at 20 k-points) on 16 vCPUs (AMD EPYC).", "r²SCAN single point with band energies (12 atoms, 36 k-points, bands at 1 k-point, spin-polarised): 12 s on 4 vCPUs (AMD EPYC).", "HSE06 single point with band energies (12 atoms, 36 k-points, bands at 7 k-points, spin-polarised): 2.1 min on 16 vCPUs (AMD EPYC).", "HSE06 single point, 3 runs (spin-polarised, cell with vacuum): from 7.7 min (24 atoms, 9 k-points) to 2.8 h (48 atoms, 6 k-points) on 16 vCPUs (AMD EPYC), summing to 3.3 h.", "Together these used 127 vCPU-hours.", "These runs were for 4 cuts of its faces together."]}}